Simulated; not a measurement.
{"molecule": "LaOCl", "what": "The cross section and rate for the ionisation of chlorooxolanthanum by electrons, with its polarisability, in the gas", "formula": "ClLaO", "about": "Each species is calculated as one molecule in vacuum, in its lowest form found. Molecules are chosen to fill series, and some have never been made.", "series": ["The ions of MOCl, in the gas", "The ions of La(O)X, in the gas"], "method": {"structure": "The lowest form found of the neutral, a singlet, from starts that the learned potential OrbMol-v2 proposed. It was relaxed in ωB97X-D3(BJ), in PySCF.", "cross_section": "The binary-encounter-Bethe (BEB) model of Kim and Rudd (Phys. Rev. A 50, 3954), a formula with no fitted constant, on the binding and kinetic energies of Hartree–Fock orbitals from PySCF 2.15.1. Those are in def2-TZVP. The level with the largest share (92%) of the orbital that ωB97X-D3(BJ)'s ion lacks is moved to ωB97M-V's vertical ionisation energy, as is any that lies above that, and the others keep Hartree–Fock's energies, which are often too deep. The rates depend strongly on those levels, so they're rougher than the peak. It's the total over all the ions that a collision gives, but leaves out excitation followed by autoionisation. Orbitals of like energies are listed together. Atoms beyond Ne have that basis uncontracted, and SBKJC core potentials, after Huo and Kim (Chem. Phys. Lett. 319, 576). Ionisation from those cores is left out.", "on_G₀W₀'s_levels": "The same sum, on ωB97X-D3(BJ)'s orbitals in that basis, with their binding energies from PySCF's G₀W₀ (density-fitted, by analytic continuation), and with no level moved. Each estimates a band of the photoelectron spectrum, without spin–orbit coupling, though beyond about 20 eV a real band often breaks up into satellites. Levels that DFT puts deeper than 40 eV only keep DFT's energies, and are marked so. A level's make-up is Löwdin's, in the free atoms' orbitals.", "dipole_and_polarisability": "ωB97M-V without its VV10 term, in PySCF, with all electrons in x2c-TZVPPall and diffuse functions. The polarisability is the electronic part alone, from the dipole in small static fields."}, "checks_against_measurements": ["On 1 measured peak cross section of a transition metal's compound, BEB on Hartree–Fock's levels is off by 0.30 Å² (2.0%), but that is too few to judge. BEB on G₀W₀'s levels is off by 9.7%.", "The rates, and the cross sections away from the peak, aren't checked.", "On 23 measured first photoelectron bands of transition metals' compounds (mostly closed shells), G₀W₀ is off by a mean of 0.25 eV (2.6%) and at most 0.7 eV, which passes the limit of 5% that was set beforehand. Their deeper levels aren't checked.", "On 16 measured polarisabilities (of hydrides, halides, three metallocenes and OsO4), ωB97M-V is off by a mean of 0.31 Å³ (3.6%), which passes the limit of 6% that was set beforehand, as do its trends. It had no case like this one, so this counts as unchecked."], "vertical_ionisation_energy_eV": {"ωB97M-V": 9.11, "PBE0-D3(BJ)": 8.98, "r²SCAN-D4": 8.86, "B2GP-PLYP-D3(BJ)": 9.31, "CCSD(T)": 9.31}, "Hartree–Fock_orbitals_[binding_eV,kinetic_eV,electrons]": [[10.1, 50.1, 2, "moved to the ionisation energy"], [10.6, 46.0, 4], [11.3, 26.1, 4], [11.9, 29.7, 2], [24.7, 48.4, 2], [26.3, 21.9, 2], [27.9, 24.2, 2], [28.7, 18.8, 2], [33.6, 55.1, 2], [48.6, 17.2, 2], [556.7, 794.7, 2]], "BEB_cross_section_Å²": {"10 eV": 0.109, "12 eV": 0.785, "15 eV": 2.62, "20 eV": 5.02, "30 eV": 7.82, "50 eV": 10.2, "70 eV": 10.7, "100 eV": 10.4, "200 eV": 8.16, "500 eV": 4.76, "1000 eV": 2.88}, "its_peak": {"eV": 72, "Å²": 10.7}, "BEB_rate_coefficient_for_Maxwellian_electrons_m³_per_s": {"kT = 2 eV": {"value": 4.2e-16, "with_the_methods'_highest_and_lowest_ionisation_energies": [4e-16, 4.5e-16]}, "kT = 3 eV": {"value": 3.2e-15, "with_the_methods'_highest_and_lowest_ionisation_energies": [3.1e-15, 3.3e-15]}, "kT = 5 eV": {"value": 1.8e-14, "with_the_methods'_highest_and_lowest_ionisation_energies": [1.8e-14, 1.9e-14]}, "kT = 10 eV": {"value": 8.4e-14, "with_the_methods'_highest_and_lowest_ionisation_energies": [8.3e-14, 8.5e-14]}}, "on_G₀W₀'s_levels": {"G₀W₀_levels_[binding_eV,kinetic_eV,electrons,make-up]": [[9.1, 52.8, 2, "64% O 2p"], [9.5, 48.4, 2, "67% O 2p"], [9.8, 47.7, 2, "70% O 2p"], [10.6, 25.0, 4, "80% Cl 3p"], [11.0, 28.6, 2, "69% Cl 3p"], [21.5, 57.0, 2, "41% O 2s, 41% La 5p"], [22.6, 20.7, 2, "74% Cl 3s"], [25.9, 24.2, 2, "99% La 5p"], [26.0, 21.6, 2, "85% La 5p"], [28.5, 46.8, 2, "49% La 5p, 42% O 2s"], [43.8, 17.3, 2, "96% La 5s", "DFT's"], [520.5, 793.9, 2, "100% O 1s", "DFT's"]], "BEB_cross_section_Å²": {"10 eV": 0.184, "12 eV": 1.39, "15 eV": 3.47, "20 eV": 6.06, "30 eV": 9.21, "50 eV": 11.8, "70 eV": 12.2, "100 eV": 11.7, "200 eV": 9.08, "500 eV": 5.26, "1000 eV": 3.16}, "its_peak": {"eV": 68, "Å²": 12.2}, "BEB_rate_coefficient_for_Maxwellian_electrons_m³_per_s": {"kT = 2 eV": 6.2e-16, "kT = 3 eV": 4.3e-15, "kT = 5 eV": 2.3e-14, "kT = 10 eV": 1e-13}, "agreement": "Its first level, at 9.06 eV, is 1% below ωB97M-V's vertical ionisation energy. Its peak is 14% above that on Hartree–Fock's levels, and its rate at kT = 3 eV is 36% above theirs."}, "in_ωB97M-V": {"dipole_moment_D": 8.08, "mean_polarisability_Å³": 8.36}, "atoms_in_ωB97X-D3(BJ)_Å": "La 0.000 0.000 0.000; O 1.812 -0.181 -0.577; Cl -1.788 0.145 -1.951", "run_times": ["ωB97X-D3(BJ) relaxations of a neutral species, with its vibrations, and its single points in four functionals and with spin–orbit coupling, and its ions at that structure, its Hartree–Fock orbitals and its dipole in small fields, in PySCF (3 atoms): 225 s on 4 vCPUs (AMD EPYC).", "ωB97X-D3(BJ) single points of a neutral and its cation, with the neutral's Hartree–Fock orbitals and G0W0 levels, in PySCF (3 atoms): 28 s on 4 vCPUs (AMD EPYC)."]}